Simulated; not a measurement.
{"formula": "C12H10BiCl3N2", "space_group": "P-1", "property": "effective masses", "method": {"name": "r²SCAN+rVV10 without spin–orbit coupling or phonons, as the bare bands' conductivity masses, averaged over each edge's carriers at 300 K", "program": "The DFT code and BoltzTraP2 26.3.1"}, "notes": ["A carrier's mass is the harmonic mean over directions.", "The distance to the next band is the least at one k-point, among the states within 0.1 eV of the edge.", "Coordinates of k are in the reciprocal axes of the conventional cell."], "caution": "Some of these results are doubtful; see the notes after them.", "structure": {"cell": {"a": 8.786, "b": 9.181, "c": 9.752, "alpha": 75.25, "beta": 64.61, "gamma": 73.96}, "sites": [["N", "2i", 0.1056, 0.1509, 0.2017], ["N", "2i", 0.2573, 0.2231, 0.7334], ["H", "2i", 0.0508, 0.6669, 0.8769], ["H", "2i", 0.1043, 0.5291, 0.1122], ["H", "2i", 0.1533, 0.396, 0.5976], ["H", "2i", 0.27, 0.983, 0.2851], ["H", "2i", 0.3023, 0.5895, 0.5982], ["H", "2i", 0.327, 0.5934, 0.1438], ["H", "2i", 0.3748, 0.0637, 0.8676], ["H", "2i", 0.4367, 0.1603, 0.2824], ["H", "2i", 0.4639, 0.76, 0.1228], ["H", "2i", 0.4762, 0.6626, 0.6869], ["C", "2i", 0.0592, 0.3007, 0.1555], ["C", "2i", 0.1454, 0.4085, 0.1499], ["C", "2i", 0.2398, 0.1046, 0.2444], ["C", "2i", 0.2391, 0.3668, 0.6583], ["C", "2i", 0.2846, 0.3624, 0.1961], ["C", "2i", 0.3228, 0.4737, 0.6589], ["C", "2i", 0.3318, 0.2051, 0.2434], ["C", "2i", 0.3639, 0.1812, 0.8085], ["C", "2i", 0.3689, 0.4783, 0.1954], ["C", "2i", 0.4318, 0.4327, 0.7392], ["C", "2i", 0.4531, 0.2805, 0.8137], ["C", "2i", 0.4858, 0.4519, 0.2579], ["Bi", "2i", 0.0767, 0.0388, 0.7574], ["Cl", "2i", 0.0584, 0.7609, 0.4166], ["Cl", "2i", 0.1979, 0.8308, 0.9813], ["Cl", "2i", 0.3284, 0.8968, 0.5516]], "relaxed_in": "r²SCAN+rVV10", "starting_structure": "a measured one from the Crystallography Open Database"}, "values": {"electron_mass_mₑ": 3.6, "electron_masses_by_direction_mₑ": {"at 4° from a": 1.9, "at 7° from [1−1−1]": 5.3, "at 11° from [01−1]": 7.7}, "electron_density_of_states_mass_mₑ": 3.6, "effective_density_of_conduction_states_at_300_K_per_cm3": 1.7e+20, "conduction_bottom_at": "zone-boundary point k = (0, 0, 0.5)", "distance_to_the_next_conduction_band_eV": 0.15, "hole_mass_mₑ": 5.9, "hole_masses_by_direction_mₑ": {"at 17° from [011]": 3.2, "at 15° from the normal to the bc plane": 9.8, "at 14° from [01−1]": 11}, "hole_density_of_states_mass_mₑ": 5.4, "effective_density_of_valence_states_at_300_K_per_cm3": 3.1e+20, "valence_top_at": "zone-boundary point k = (0.5, 0, 0.5)", "distance_to_the_next_valence_band_eV": 0.01}, "ground_state": {"method": "r²SCAN+rVV10", "program": "dft", "energy_above_hull_meV_per_atom": 211, "magnetic_order": "none"}, "notes_on_the_results": {"notes": ["The remaining notes are on the crystal's structure and ground state.", "Spin–orbit coupling narrows the gap in r²SCAN+rVV10 little, if at all. In our tests on such compounds of Pb, Bi or Po, that gap was typically 20 to 30% narrower than HSE06's, which may itself be too wide."], "on_the_method": {"known_error": "We have no test on bands as narrow as its electrons' and holes', whose masses depend strongly on the functional, and whose real carriers often hop as small polarons."}}, "run_times": {"this_property": ["r²SCAN+rVV10 single point with band energies, 5 runs (56 atoms, 18 k-points): from 15 s (bands at 33 k-points) to 73 s (bands at 320 k-points) on 16 vCPUs (AMD EPYC), summing to 3.9 min.", "BoltzTraP2, band interpolation and Boltzmann transport (56 atoms, 6 bands, 329 irreducible k-points): 4 s on 4 vCPUs (Intel Xeon).", "Together these used 62 vCPU-minutes."]}}